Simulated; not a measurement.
{"material": "A free film of monoclinic (P2₁/c) ZrO2 with (100) faces, 6 layers of cations thick, in a 1×2 cell, at its crystal's own lattice, bare", "series": ["A free film of monoclinic (P2₁/c) ZrO2 with (100) faces, 6 layers of cations thick, at its crystal's own lattice, bare. What changes is the cell, in which a larger one allows more reconstructions.", "A free film of a compound in the phase monoclinic (P2₁/c) with (100) faces, 6 layers of cations thick, in a 1×2 cell, at its crystal's own lattice, bare. What changes is the compound."], "method": "Plane-wave PAW DFT in VASP 6.6.1, with static nuclei and a 600 eV cutoff, on a neutral periodic film of Zr24O48 with 14 Å of vacuum and a dipole correction. It was cut from the crystal's r²SCAN+rVV10 structure (indexed on a cell of 5.130, 5.234 and 5.291 Å at 90.0°, 99.1° and 90.0°), with a face of 5.234 × 10.583 Å at 90.0°. Energies are on a 2×1 k-mesh that is shifted off Γ. Levels are on a 2×1 one with Γ, which can miss a band's edge, and so are HSE06's energies, as differences from r²SCAN+rVV10's. One-shot HSE06 is HSE06's energy and levels on r²SCAN+rVV10's orbitals, without self-consistency. There is no vibrational energy, substrate or electrode. The learned potential PET-MAD, with an electrostatic term of ours, relaxed 296 arrangements of a face on 1 cut between the layers of cations, with the inside held, and then 38 whole films. With its steps, r²SCAN+rVV10 relaxed 3 structures, and this is the lowest that keeps the phase. The others ended +0.20 and +0.23 eV from it. No larger cell was searched, and no other phase unless the film fell into it. Every atom was free, with no symmetry. The other functionals' values are single points on that structure and on its crystal's. By our own marks, a film keeps its phase if at most a twentieth of its middle layers' bonds break, as few are new, and as vectors they lie within 0.42 Å of the crystal's on average. A bond that moves by over 1.2 Å counts as broken.", "known_errors": ["r²SCAN+rVV10's bare surface energies, as means over Wulff shapes, against 17 measured on oxides, nearly all by calorimetry on powders: 28% off on average (our mark is 25%), and 7 are too large in size; the changes between them are 79% off (mark 50%), and 37 of 49 go the right way. This missed our marks. The measurements disagree too: monoclinic ZrO2 has 3.45 J/m² by its heat of solution (Radha et al., 2009), and 1.93 by that of adsorbing water (Drazin and Castro, 2015).", "r²SCAN+rVV10's shifts of the outer atoms, against 18 from diffraction on TiO2, Al2O3, MgO and ZnO: 64% off on average (our mark is 40%), and 12 are too large in size; 16 of 18 have the right sign. This missed our marks.", "The crystals' ionisation energies in HSE06, one-shot or self-consistent, against 9 from photoemission on oxides and GaN: 7% off on average (our mark is 10%), and 3 are too large in size; the changes between them are 71% off (mark 50%), and 24 of 27 go the right way. This missed our marks.", "A search with twice the effort, from another seed, found a lower form, by over 0.02 J/m², in 0 of 40 bare films that keep their phase. The largest gain was 0.00 J/m², or 0% of their mean surface energy.", "The records give the forms so found, but a film with no such start may have missed as much.", "In PBEsol, Quantum ESPRESSO's energies for each area differ from VASP's by 1.1% on average, in 82 of our bare films.", "On average over the 319 of our bare ZrO2 films that had both, one-shot HSE06 differs from self-consistent HSE06 by 0.2% in the energy for each area, +0.05 eV (+0.6%) in the ionisation energy and +0.12 eV (+2.4%) in the gap."], "thickness_at_the_crystal's_density_nm": 1.52, "r²SCAN+rVV10_phase": "Of the 80 bonds that its middle has as cut, it has broken 0, and it has made 0 new. As vectors they lie 0.03 Å from the crystal's. The coordination there is 6.7. So it keeps its phase.", "energies": {"about": "The film's energy over that of its crystal, for the area of its two faces, so it's their mean.", "surface_energy_J_per_m2": {"r²SCAN+rVV10": 1.951, "r²SCAN": 1.732, "PBEsol": 1.597, "LDA": 1.817, "one-shot HSE06": 1.624, "HSE06": 1.622, "spread_as_percent_of_the_main_value": 18}, "the_compound's_usual_phase": "monoclinic (P2₁/c)", "the_film's_energy_over_that_phase's_crystal_meV_per_cation": {"r²SCAN+rVV10": 562.1, "r²SCAN": 498.8, "PBEsol": 460.0, "LDA": 523.3, "one-shot HSE06": 468.0, "HSE06": 467.3}}, "r²SCAN+rVV10_stress": {"about": "The film's stress beyond its crystal's, as the mean of its two faces. It's positive where a face would shrink, and x is along the cell's first axis.", "surface_stress_N_per_m": {"xx": 0.64, "yy": -0.65, "xy": 0.0}}, "levels_eV": {"the_top's_vacuum_over_the_bottom's": {"r²SCAN+rVV10": 0.0, "r²SCAN": 0.0, "PBEsol": 0.0, "LDA": 0.0, "HSE06": 0.0}, "about_the_edges": "Against the vacuum beside each face. The film's own edges are its last filled and first empty levels, wherever in the film they lie. The crystal's edges are those of the bulk, placed by the mean potential at the middle layers' cations, so they leave out surface states and confinement.", "the_film's_own_edges": {"r²SCAN+rVV10": {"top": {"ionisation_energy": 7.53, "electron_affinity": 3.59}, "bottom": {"ionisation_energy": 7.53, "electron_affinity": 3.59}, "gap": 3.93}, "one-shot HSE06": {"top": {"ionisation_energy": 8.26, "electron_affinity": 3.16}, "bottom": {"ionisation_energy": 8.26, "electron_affinity": 3.16}, "gap": 5.1}, "HSE06": {"top": {"ionisation_energy": 8.24, "electron_affinity": 3.26}, "bottom": {"ionisation_energy": 8.25, "electron_affinity": 3.26}, "gap": 4.99}}, "the_crystal's_edges": {"r²SCAN+rVV10": {"top": {"ionisation_energy": 7.78, "electron_affinity": 3.64}, "bottom": {"ionisation_energy": 7.78, "electron_affinity": 3.64}, "gap": 4.14}, "one-shot HSE06": {"top": {"ionisation_energy": 8.51, "electron_affinity": 3.2}, "bottom": {"ionisation_energy": 8.51, "electron_affinity": 3.2}, "gap": 5.32}, "HSE06": {"top": {"ionisation_energy": 8.52, "electron_affinity": 3.3}, "bottom": {"ionisation_energy": 8.52, "electron_affinity": 3.3}, "gap": 5.22}}}, "r²SCAN+rVV10_structure": {"about": "Coordinations are Hoppe's effective ones, with their weighted bond lengths. An anion's charge is Bader's, with its hydrogens'. A face's anions are those down to 1.2 Å under its outer layer of cations.", "space_group_within_0.05_A": "P2_1/c", "its_cut_leaves_two_like_faces": true, "the_crystal": {"coordination": 6.7, "bond_A": 2.143, "bader_charge_e": 2.67, "anions": ["8 O on 3 cations at 2.10 Å, -1.31 e", "8 O on 4 cations at 2.21 Å, -1.36 e"]}, "layers_of_cations_from_the_top": {"coordination": [5.2, 6.7, 6.7, 6.7, 6.7, 5.2], "bond_A": [2.086, 2.139, 2.143, 2.143, 2.139, 2.086], "bader_charge_e": [2.58, 2.66, 2.67, 2.67, 2.66, 2.58]}, "spacings_between_them_A": [2.214, 2.808, 2.255, 2.808, 2.214], "their_changes_from_the_crystal's_percent": [-2.2, 0.2, -0.3, 0.2, -2.2], "each_face's_anions_and_any_foreign_ones_inside": {"top": ["4 O on 2 cations at 1.98 Å, -1.21 e", "4 O on 4 cations at 2.25 Å, -1.39 e"], "bottom": ["4 O on 2 cations at 1.98 Å, -1.21 e", "4 O on 4 cations at 2.25 Å, -1.39 e"]}, "cell_A": [[5.234, 0.0, 0.0], [0.0, 10.583, 0.0], [0.0, 0.0, 28.4]], "fractional_positions": {"O": "0.8163 0.5286 0.7529; 0.8163 0.0286 0.7529; 0.6830 0.7786 0.7529; 0.6830 0.2786 0.7529; 0.2615 0.5055 0.6895; 0.2615 0.0055 0.6895; 0.2378 0.7555 0.6895; 0.2378 0.2555 0.6895; 0.7433 0.9912 0.6657; 0.7433 0.4912 0.6657; 0.7560 0.7412 0.6657; 0.7560 0.2412 0.6657; 0.1583 0.9513 0.6023; 0.1583 0.4513 0.6023; 0.3409 0.7014 0.6023; 0.3409 0.2014 0.6023; 0.6558 0.8753 0.5758; 0.6558 0.3753 0.5758; 0.8436 0.6254 0.5758; 0.8436 0.1254 0.5758; 0.2409 0.8329 0.5095; 0.2409 0.3329 0.5095; 0.2584 0.5829 0.5094; 0.2584 0.0829 0.5094; 0.7409 0.0707 0.4905; 0.7409 0.5707 0.4905; 0.7583 0.8207 0.4905; 0.7583 0.3207 0.4905; 0.1555 0.0282 0.4242; 0.1555 0.5282 0.4242; 0.3435 0.7782 0.4242; 0.3435 0.2782 0.4242; 0.6580 0.9523 0.3977; 0.6580 0.4523 0.3977; 0.8411 0.7023 0.3976; 0.8411 0.2023 0.3976; 0.2429 0.4122 0.3343; 0.2429 0.9122 0.3343; 0.2559 0.6622 0.3343; 0.2559 0.1622 0.3343; 0.7375 0.1480 0.3104; 0.7375 0.6480 0.3104; 0.7612 0.8980 0.3104; 0.7612 0.3980 0.3104; 0.3159 0.8746 0.2471; 0.3159 0.3746 0.2471; 0.1826 0.6246 0.2471; 0.1826 0.1246 0.2471", "Zr": "0.9298 0.8775 0.7165; 0.9298 0.3775 0.7165; 0.5694 0.6275 0.7165; 0.5694 0.1275 0.7165; 0.0494 0.6210 0.6386; 0.0494 0.1210 0.6386; 0.4499 0.8709 0.6386; 0.4499 0.3709 0.6386; 0.9548 0.9547 0.5397; 0.9548 0.4547 0.5397; 0.5445 0.7047 0.5397; 0.5445 0.2047 0.5397; 0.4547 0.9488 0.4603; 0.4547 0.4488 0.4603; 0.0445 0.6988 0.4603; 0.0445 0.1988 0.4603; 0.9496 0.0325 0.3614; 0.9496 0.5325 0.3614; 0.5492 0.7825 0.3614; 0.5492 0.2825 0.3614; 0.0690 0.7755 0.2835; 0.0690 0.2755 0.2835; 0.4296 0.0255 0.2835; 0.4296 0.5255 0.2835"}}, "run_times": ["a crystal's r²SCAN+rVV10 relaxation in VASP, with steps from PET-MAD (12 atoms): 274 s on 16 vCPUs (AMD EPYC).", "a search of the faces with the learned potential PET-MAD, 4 runs (36 to 72 atoms): 123 to 483 s each on 16 vCPUs (AMD EPYC, Intel Xeon).", "a film's r²SCAN+rVV10 relaxation in VASP, with steps from PET-MAD, 5 runs (36 to 72 atoms): 450 to 1,826 s each on 16 vCPUs (AMD EPYC, Intel Xeon).", "relaxations with the learned potential PET-MAD (36 atoms): 18 s on 8 vCPUs (AMD EPYC).", "a film's single points in VASP, in r²SCAN+rVV10, r²SCAN, PBEsol and the LDA, with Bader's charges by critic2 (72 atoms): 1,421 s on 16 vCPUs (AMD EPYC).", "a film's one-shot HSE06 single point in VASP, after one in r²SCAN+rVV10 (72 atoms): 1,221 s on 16 vCPUs (AMD EPYC).", "a film's HSE06 single point in VASP, after one in r²SCAN+rVV10 (72 atoms): 4,422 s on 32 vCPUs (Intel Xeon).", "a crystal's single points in VASP, in r²SCAN+rVV10, r²SCAN, PBEsol and the LDA, with Bader's charges by critic2 (24 atoms): 357 s on 8 vCPUs (AMD EPYC).", "a crystal's one-shot HSE06 single point in VASP, after one in r²SCAN+rVV10 (24 atoms): 201 s on 16 vCPUs (AMD EPYC).", "a crystal's HSE06 single point in VASP, after one in r²SCAN+rVV10, 2 runs (12 to 24 atoms): 1,148 to 1,250 s each on 32 vCPUs (AMD EPYC).", "a crystal's single points in VASP, in r²SCAN+rVV10, r²SCAN, PBEsol and the LDA, with Bader's charges by critic2 (12 atoms): 179 s on 16 vCPUs (AMD EPYC).", "a crystal's one-shot HSE06 single point in VASP, after one in r²SCAN+rVV10 (12 atoms): 197 s on 8 vCPUs (AMD EPYC)."]}